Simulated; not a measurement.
{"what": "Modifying a surface, as before an etch: H replaced by Cl, on diamond(100)-(2×1), with one H on each dimer atom", "coverage": "8 exchanges in the cell, which is 7.9 per nm², or 1/2 for each (1×1) cell of the unreconstructed face", "series": "The coverage changes, through 1, 4, 8, 12 and 16 in the cell.", "method": "Plane-wave PAW DFT in our DFT code, with a smooth cutoff centred on 570 eV, a Γ-centred 3×3 mesh, a dipole correction, and Gaussian smearing of 0.02 eV, extrapolated to zero. Slabs and gases were relaxed in r²SCAN+rVV10. RPBE, rev-vdW-DF2 and HSE06 are single points on the r²SCAN+rVV10 structures and lattice, and of those only rev-vdW-DF2 has dispersion. The cell keeps the untreated lattice, so a modified layer can be strained. Energies have no zero-point, thermal or spin–orbit terms, and none is a barrier. Each slab's energy had a search for lower electronic states, spin-polarised ones included (a lighter one in HSE06). Each gas is the lowest of a few shapes, in each functional's own lowest spin, which needn't be the measured ground state.", "starting_surface": "C₁₂₈H₃₂, over 101.2 Å². The slab was cut from the bulk crystal, with 8 atomic layers and a back of H-ended dimers. The lowest 3 layers and their H are held.", "search": "Basin hopping with short anneals, on the learned potentials PET-MAD-XS and PET-MAD-S (1.6), which have no spin, tried 13,687 structures, with the added atoms on the surface, in its bonds and beneath it. The lowest structures from other starting surfaces, at a lower coverage (repeated at other sites) and with other added elements were also tried here, first on a learned potential. The surface's own atoms could move, but none was added or lost beyond the exchange, which fixes only the net composition. A structure didn't count if a molecule had come off (but for a hydride that hydrogen bonds hold), if two like added atoms had bonded, if one lay among the held atoms, or if it stood over 6 Å above the starting top. DFT calculated 16 of them and relaxed 2, with PET-MAD-S choosing the optimiser's steps. The lowest in this cell needn't be the real surface's form, nor one that it can reach.", "known_errors": "This kind's check against measurements passed for structures, and missed for energies and levels. In r²SCAN+rVV10, 25 bond lengths of adatoms on metals, Si and Ge were off by a mean 1.3% (0.03 Å), and the commonest site was right in all 30 layers, though for I on Ni(100) the lowest structure was a rebuilt one, and not the measured overlayer. It overbound H, O, Cl and I on metals by a mean 12% of the bond to the free atom (0.41 eV in 14 cases, against a mark of 8%), and by 28% in the four with a halogen. On those 14, rev-vdW-DF2 erred by 12% and RPBE by 5%. They take the lowest calculated coverage, which can be below the measured one. In r²SCAN+rVV10, eight changes of a work function, ionisation energy or electron affinity were off by a mean 38% (0.51 eV, against a mark of 25%), and 11 of 12 measured signs were right. The largest error was 87% (2.6 eV), for O on diamond, where the search found a rebuilt layer that the real surface needn't have. No binding energy was checked on a semiconductor. Against nine measured enthalpies of reactions among main-group gases, the bare electronic energies were off by a mean 2% (0.16 eV) in r²SCAN+rVV10, 8% in RPBE, 5% in rev-vdW-DF2 and 2% in HSE06. Against four of tungsten's fluorides, which also lack spin–orbit coupling, r²SCAN+rVV10 overbound by a mean 7% (0.9 eV). Removal energies haven't been checked against measurements, and aren't etch rates. They can jump by several eV between coverages, with how well the hole heals. Of about 1,600 whose remaining atoms another calculation also reached, a fifth were over 10% lower with the rest in its lowest known form. RPBE's removal energies can be far below the others'. In one test each on Si, TiN and HfO₂, relaxing the slabs in RPBE at its own volume raised them by 1, 5 and 19% (up to 0.65 eV), which closed under a fifth of that difference. A second search, twice as hard and from another seed, ended over 0.05 eV a cell above or below the first in 3 of 78 plain overlayers, and in 33 of 76 rebuilt layers. Those 33 differed by a median 3% of the mean reaction energy (0.04 eV), and four by over 10%. On the same structures and one k-point, VASP differed from our DFT code by a mean 0.7% in both 173 reaction energies (0.01 eV) and 100 removal energies (0.03 eV).", "lowest_structure_in_r²SCAN+rVV10": "The added atoms lie on the surface, and break none of its back bonds.", "reaction_energies_eV (negative is downhill)": [{"reaction": "H(surface) + HCl(g) → Cl(surface) + H₂(g)", "mean_from_the_starting_surface": {"r²SCAN+rVV10": 0.73, "RPBE": 1.16, "rev-vdW-DF2": 0.67, "HSE06": 1.04}, "methods_on_its_sign": "they agree", "mean_from_4_to_8_in_the_cell": {"r²SCAN+rVV10": 0.85, "RPBE": 1.34, "rev-vdW-DF2": 0.79, "HSE06": 1.19}}, {"reaction": "H(surface) + 1/2 Cl₂(g) → Cl(surface) + 1/2 H₂(g)", "mean_from_the_starting_surface": {"r²SCAN+rVV10": -0.23, "RPBE": 0.25, "rev-vdW-DF2": -0.19, "HSE06": 0.06}, "methods_on_its_sign": "they disagree, though the two with dispersion agree"}], "taking_off_an_atom": {"about": "The energy to take one atom of the surface into the gas, alone or with ligands from within 5 Å. PET-MAD-S ranked up to 12 unlike atoms that have enough within that reach, mostly with only their own and the nearest others, and DFT relaxed what the easiest of those left behind. That had no further search, so each value is an upper bound on its reaction's energy in this cell. A lone atom was taken from a modified site. Bonds and moves are net changes, since a like atom can drop into the hole. Only these products were tried.", "from_this_surface": [{"leaves_as": "CCl(g)", "its_unpaired_electrons_in_r²SCAN+rVV10": 1, "energy_eV": {"r²SCAN+rVV10": 9.07, "RPBE": 7.64, "rev-vdW-DF2": 9.0, "HSE06": 9.18}, "methods_on_the_sign": "they agree", "bonds_cut": {"C–C": 3, "C–H": 1, "C–Cl": 1}, "net_bonds_gained_by_the_rest": {"C–H": 1}, "its_ligands": "It had none of its 1 ligand, and took 1 from other atoms.", "atoms_tried": 4, "largest_move_of_the_rest_Å": 2.33}, {"leaves_as": "CCl₂(g)", "its_unpaired_electrons_in_r²SCAN+rVV10": 0, "energy_eV": {"r²SCAN+rVV10": 9.65, "RPBE": 7.79, "rev-vdW-DF2": 9.5, "HSE06": 9.38}, "methods_on_the_sign": "they agree", "bonds_cut": {"C–C": 3, "C–H": 1, "C–Cl": 2}, "net_bonds_gained_by_the_rest": {"C–H": 1}, "its_ligands": "It had none of its 2 ligands, and took 2 from other atoms.", "atoms_tried": 4, "largest_move_of_the_rest_Å": 1.2}, {"leaves_as": "CCl₄(g)", "its_unpaired_electrons_in_r²SCAN+rVV10": 0, "energy_eV": {"r²SCAN+rVV10": 9.68, "RPBE": 7.1, "rev-vdW-DF2": 9.55, "HSE06": 9.01}, "methods_on_the_sign": "they agree", "bonds_cut": {"C–C": 3, "C–H": 1, "C–Cl": 4}, "net_bonds_gained_by_the_rest": {"C–H": 1}, "its_ligands": "It had none of its 4 ligands, and took 4 from other atoms.", "atoms_tried": 3, "largest_move_of_the_rest_Å": 2.47}], "from_the_starting_surface": [{"leaves_as": "CH(g)", "its_unpaired_electrons_in_r²SCAN+rVV10": 1, "energy_eV": {"r²SCAN+rVV10": 10.74, "RPBE": 10.02, "rev-vdW-DF2": 10.79, "HSE06": 11.13}, "methods_on_the_sign": "they agree", "bonds_cut": {"C–C": 3}, "its_ligands": "It had 1 of its 1 ligand already.", "atoms_tried": 3, "largest_move_of_the_rest_Å": 0.38}]}, "the_modified_layer": {"about": "All in r²SCAN+rVV10, as means over each group. For the surface's own atoms, two numbers are the values before and after the modification. Bonds are judged by distance. A back bond joins two of the starting surface's atoms, other than H and terminal groups, and counts as broken once it's 25% longer or another atom has gone into it. ICOHP (more negative for a stronger covalent bond, and not a bond energy) and the bond order ICOBI come from our DFT code's own, still provisional projection, and compare only between bonds of the same elements. Bader's charges are left out where their basins are in doubt. Löwdin's depend on the projection, and show only trends.", "added_atoms": [{"atoms": "8 Cl, bonded to 1 C", "height_over_those_Å": 1.7, "Bader_charge_e": -0.26, "Löwdin_charge_e": -0.03, "Cl–C": {"length_Å": 1.789, "ICOHP_eV": -8.17, "ICOBI": 0.96}}], "lowest_and_highest_added_atom_over_the_starting_top_Å": [0.66, 0.69], "mean_distance_to_the_nearest_like_added_atom_Å": {"Cl": 3.42}, "the_surface's_atoms": [{"atoms": "8 C, bonded to 1 Cl of the added atoms", "rise_Å": 0.0, "Bader_charge_e": [0.01, 0.12], "change_of_Löwdin_charge_e": 0.18, "back_bonds_an_atom": {"before": 3.0, "kept": 3.0}, "kept_back_bonds": {"to": "C", "length_Å": [1.566, 1.566], "ICOHP_eV": [-10.07, -10.09], "ICOBI": [0.961, 0.946]}}], "broken_back_bonds_in_the_cell": 0}, "levels_eV": {"about": "The edges are the highest filled and lowest empty levels on the mesh, from the vacuum over the top face. The whole slab's are often states of its untreated back, so the upper half's take only levels with a third or more of their weight above about the starting slab's middle, and can jump by 1 eV or more as a level crosses that share. They are a thin slab's, which may be surface states, and aren't the bulk's ionisation energy or electron affinity.", "edges": {"r²SCAN+rVV10": {"before": {"whole_slab": [-4.39, -0.44], "upper_half": [-4.39, -0.44]}, "after": {"whole_slab": [-6.58, -2.66], "upper_half": [-6.58, -1.58]}}, "HSE06": {"before": {"whole_slab": [-4.87, -0.55], "upper_half": [-4.87, -0.55]}, "after": {"whole_slab": [-7.08, -2.81], "upper_half": [-7.08, -1.22]}}}, "rise_of_the_vacuum_level_over_the_held_atoms'_potential": {"r²SCAN+rVV10": 2.22, "RPBE": 2.13, "rev-vdW-DF2": 2.08, "HSE06": 2.26}}, "other_structures": {"others_that_r²SCAN+rVV10_relaxed_to_within_0.01_to_0.2_eV_a_cell": 0}, "structure": {"about": "Relaxed in r²SCAN+rVV10, in Cartesian Å, and without its 80 deepest atoms.", "cell": [[10.062, 0.0, 0.0], [0.0, 10.062, 0.0], [0.0, 0.0, 28.0]], "added": ["Cl 7.55 3.88 10.82", "Cl 7.55 8.91 10.82", "Cl 2.52 8.91 10.82", "Cl 2.52 3.88 10.82", "Cl 5.03 1.16 10.79", "Cl 5.03 6.19 10.79", "Cl 0.00 1.16 10.79", "Cl 0.00 6.19 10.79"], "others": ["H 5.03 3.75 10.12", "H 5.03 8.78 10.11", "H 0.00 3.75 10.11", "H 0.00 8.78 10.11", "H 2.52 6.33 10.09", "H 7.55 6.33 10.09", "H 7.55 1.30 10.09", "H 2.52 1.30 10.09", "C 7.55 8.35 9.12", "C 7.55 3.32 9.12", "C 2.52 8.35 9.12", "C 2.52 3.32 9.12", "C 0.00 3.35 9.11", "C 5.03 8.38 9.11", "C 5.03 3.35 9.11", "C 0.00 8.38 9.11", "C 5.03 6.78 9.10", "C 0.00 1.75 9.10", "C 5.03 1.75 9.10", "C 0.00 6.78 9.10", "C 7.55 1.71 9.09", "C 7.55 6.74 9.09", "C 2.52 1.71 9.09", "C 2.52 6.74 9.09", "C 6.29 3.71 8.31", "C 8.81 3.71 8.31", "C 3.78 3.71 8.31", "C 6.29 8.74 8.31", "C 8.81 8.74 8.31", "C 1.26 8.74 8.31", "C 1.26 3.71 8.31", "C 3.78 8.74 8.31", "C 6.29 6.40 8.29", "C 6.29 1.37 8.29", "C 8.80 6.40 8.29", "C 1.26 6.40 8.29", "C 3.77 6.40 8.29", "C 8.80 1.37 8.29", "C 1.26 1.37 8.29", "C 3.77 1.37 8.29", "C 6.29 5.04 7.50", "C 3.77 5.04 7.50", "C 8.80 5.04 7.50", "C 1.26 5.04 7.50", "C 6.29 0.01 7.50", "C 3.77 0.01 7.50", "C 8.80 0.01 7.50", "C 1.26 0.01 7.50", "C 6.29 7.59 7.31", "C 6.29 2.56 7.31", "C 3.77 7.59 7.31", "C 3.77 2.56 7.31", "C 8.80 7.59 7.31", "C 8.80 2.56 7.31", "C 1.26 7.59 7.31", "C 1.26 2.56 7.31", "C 5.03 5.04 6.57", "C 7.55 5.04 6.57", "C 2.52 5.04 6.57", "C 7.55 0.01 6.57", "C 0.00 5.04 6.57", "C 2.52 0.01 6.57", "C 5.03 0.01 6.57", "C 0.00 0.01 6.57", "C 7.55 2.55 6.46", "C 5.03 7.59 6.46", "C 5.03 2.56 6.46", "C 7.55 7.58 6.46", "C 2.52 7.58 6.46", "C 2.52 2.55 6.46", "C 0.00 7.59 6.46", "C 0.00 2.56 6.46"]}, "run_times": ["r²SCAN+rVV10 relaxation of the starting surface in our DFT code, with other functionals' single points (160 atoms): 915 s on 16 vCPUs (Intel Xeon).", "r²SCAN+rVV10 relaxations of a gas in our DFT code, with other functionals' single points, 7 runs (2 to 5 atoms): 29 to 1,543 s each on 8 vCPUs (AMD EPYC, Intel Xeon).", "relaxations with the treatment undone, on the learned potential PET-MAD-S (1.6): 128 s on 16 vCPUs (Intel Xeon 6975P-C).", "r²SCAN+rVV10 relaxations of the surfaces that products leave behind, in our DFT code, with other functionals' single points, 3 runs (158 atoms): 6,052 to 10,522 s each on 16 vCPUs (AMD EPYC 9755, Intel Xeon).", "HSE06 single points in our DFT code, from r²SCAN+rVV10's states, 3 runs (157 to 158 atoms): 73 to 182 s each on one H100.", "a look for atoms to remove, on the learned potential PET-MAD-S (1.6): 74 s on 16 vCPUs (Intel Xeon).", "basin hopping on the learned potentials PET-MAD-XS and PET-MAD-S (1.6), 2 runs (160 atoms): 4,237 to 5,701 s each on 16 vCPUs (AMD EPYC).", "r²SCAN+rVV10 relaxations of a coverage's candidates in our DFT code, with other functionals' single points (160 atoms): 3,897 s on 16 vCPUs (Intel Xeon).", "relaxations with a learned potential, and not DFT, 3 runs (160 atoms): 1 to 2 s each on one shared H100."]}